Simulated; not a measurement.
{"formula": "TiSe2", "space_group": "P-3m1", "property": "the optical frequencies, with the atoms that move in each", "method": {"name": "lattice dynamics at Γ, starting from the crystal as relaxed in optB86b-vdW", "program": "VASP 6.6.1", "run_in": "optB86b-vdW", "as_run": ["VASP calculated the vibrations at Γ from displacements in optB86b-vdW, for the relaxed crystal."], "in_general": "The harmonic frequencies at the zone centre of the primitive cell are calculated in the ground state's own method and magnetic order, for a metal or an insulator. They leave out the longitudinal shift, anharmonicity and the rest of the zone, so they can't show that a crystal is stable. Against 15 or more crystals' measurements, r²SCAN's and HSE06's highest frequency was typically 2 or 3% off, more if soft. Our DFT code gives the force constants, or VASP the forces on displaced atoms, from which our own scripts take them. The scripts impose the crystal's symmetry and the acoustic sum rule, and find the modes."}, "notes": ["VASP calculated the vibrations at Γ from displacements in optB86b-vdW, for the relaxed crystal."], "structure": {"cell": {"a": 3.516, "c": 6.011}, "sites": [["Ti", "1a", 0, 0, 0], ["Se", "2d", "1/3", "2/3", 0.2577]], "relaxed_in": "optB86b-vdW", "starting_structure": "a measured one from the Crystallography Open Database"}, "values": {"lowest_optical_vibration_at_Γ_in_cm⁻¹": 138, "highest_vibration_at_Γ_without_the_longitudinal_shift_in_cm⁻¹": 297}, "notes_on_the_results": {"notes": ["Optical vibrations at Γ in cm⁻¹, each with the element that has the largest share of its kinetic energy: 138 (×2, 100% Se), 148 (×2, 77% Ti), 198 (100% Se), 297 (77% Ti).", "Each element's frequency in cm⁻¹, if one of its atoms moved in every primitive cell, all in step, with the other atoms held, as a root mean square over sites and directions: Ti 184 and Se 134. That leaves out the forces between an atom and its own copies, the nearest 3.5 Å away, so an atom that moved alone could be far faster. The root mean square of all the frequencies at Γ, with the three acoustic ones as zero, is 153 cm⁻¹."]}, "run_times": {"this_calculation": ["VASP, optB86b-vdW forces in one displaced cell for Γ phonons, 3 runs (3 atoms, 3,600 k-points): 4.6 to 5.1 min each on 16 vCPUs (AMD EPYC), summing to 15 min."]}}